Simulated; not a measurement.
{"reaction": "[Mo(H₂O)₆]³⁺ + NH₂OH ⇌ [Mo(NH₂OH)(H₂O)₅]³⁺ + H₂O", "what": "Binding of NH₂OH, to give Mo(III) with 1 × hydroxylamine, at a net charge of +3", "ligand": {"name": "hydroxylamine", "as_a_neutral_molecule": "NH₂OH", "SMILES_without_its_movable_protons,_and_with_its_donors_numbered": "[NH2:1][O-:2]"}, "about": "An equilibrium in water at 25 °C and infinite dilution, of the sort that decides what wet etches, cleans and polishes dissolve and keep in solution. A complex here has one central atom, and is given in its lowest form found, with whatever number of bound waters that has. Ions and ligands are crossed to fill series, so many of these species would really precipitate, polymerise or react further, or form too slowly to be seen, and none of that is considered.", "series": ["Binding of NH₂OH, to give M(III) with 1 × hydroxylamine, at a net charge of +3", "Binding of L, with a charge of 0, to give Mo(III) with 1 × L, at a net charge of +3", "Binding of NH₂OH, to give Mo(III) with n × hydroxylamine, at a net charge of +3"], "method": {"solvent": "There are two models of the water, both inside a continuum. The fuller one gives each solute 12 explicit outer waters, beyond any that are bound to its centre. The other has no outer waters. The continuum has no hydrogen bonds, and hydrates small or highly charged ions too weakly, so without outer waters a reaction that neutralises charge is often too favourable by many powers of ten.", "structures": "The learned potential OrbMol-v2, with a cheap continuum and corrections from DFT, searched the number of bound waters, the donors, the protons' places, the shape and the conformation. The lowest forms were then relaxed in B3LYP-D4 by PySCF, in C-PCM water with SMD's radii, with def2-SVP on H to F, def2-TZVP on heavier atoms (less the main groups' f functions), and diffuse functions on N, chalcogens and halogens. They were ranked by their free energy in ωB97M-V, the main method, less 8 kJ/mol for each bound water, which is our estimate of its gain from outer waters. The lowest was given outer waters, as were any close second and any likely form with one or two more bound waters, which may last only among outer ones. The lowest of those was then taken, by that method and the potential's vibrations, or by DFT's own where those were in doubt. It's used in every method. The model with no outer waters uses the form from which that cluster was begun, which needn't be its own lowest. Except under its clusters, a species is described below as it is with no outer waters.", "outer_waters": "The learned potential searched about 250 arrangements of the outer waters on that form, and B3LYP-D4 relaxed the whole of the likeliest cluster in which the solute keeps its protons and ligands. Its vibrations are from one-sided differences of DFT's forces, less the potential's estimate of their anharmonic error. A solute X has the chemical potential of X(H₂O)₁₂, less that of (H₂O)₁₂ at a twelfth of the liquid's concentration. One minimum so stands for the liquid's many arrangements. Bound waters may come off as it relaxes, which leaves more than 12 outer ones, and those further ones are subtracted at water's own chemical potential. The solute's conformation isn't searched again among the waters, so it may keep an inner hydrogen bond that they would really open. A free ligand, or an ion with only water's ligands, usually has the mean of two or three independent searches. Any CCSD(T) value with outer waters is ωB97M-V's, plus what CCSD(T) changes in the reaction without them, in which each proton is for this counted as H₃O⁺ less H₂O. There is none if a species has another form among the waters.", "free_energies": "All methods share the terms for nuclear motion: a rigid rotor with B3LYP-D4's unscaled harmonic vibrations, from differences of its forces, with Grimme's free-rotor entropy for modes under about 100 cm⁻¹. Small imaginary wavenumbers, which waters' nearly free turns often give, count as real. The terms include the spin's multiplicity and the symmetry number, which for a complex and its clusters is that of its donors on the nearest ideal polyhedron, halved if it's chiral and its ligand isn't. A linear complex has the whole molecule's, if that is larger. Other forms, conformers and orbital degeneracy aren't counted. Solutes are at 1 mol/L, and water is the pure liquid.", "stand_ins": "So it searched again, with a closed-shell element standing in for the centre, for the outer waters of [Mo(H₂O)₆]³⁺, and for the outer waters of [Mo(NH₂OH)(H₂O)₅]³⁺. DFT relaxed both results with the real element, and the second was taken if it was clearly lower or a new form.", "energies": "Final energies are single points by PySCF, in the def2-TZVPD basis with density fitting, in SMD's continuum of water at 25 °C, with SMD18's radii for Br and I and at least 2 Å for each metal. Elements past Kr have def2's scalar-relativistic core potentials, and there is no other relativity, no spin–orbit coupling and no counterpoise correction. The second continuum is C-PCM, with 1.2 times the van der Waals radii (1.32 Å for H, and at least 2.4 Å for metals) and no surface tensions. The values in a vacuum are on the same structures. There most ions with two or more negative charges don't bind their last electrons, which only the basis holds in. Open shells are unrestricted. Several fillings of the centre's open shell were tried where its levels lie close.", "water": "With outer waters, a water molecule's chemical potential is the step from (H₂O)₁₂ to (H₂O)₁₃, by the means of about 16 searches of each. Without them, it's that of one molecule in the continuum, at 55.34 mol/L.", "properties": "Charges, spins and Wiberg's bond orders are of ωB97M-V's orbitals in SMD, in intrinsic atomic orbitals that are built on the free atoms' Hartree–Fock orbitals. The frontier levels are that calculation's too, where the lowest empty one is often a diffuse state, and the dipole is about the centre of mass.", "tests": "Of 464 species that were searched again with twice the starts, 13 came out over 14 kJ/mol lower with outer waters, which is 2.5 powers of ten in a constant, and 13 as much higher. The largest fall was 25 kJ/mol. Of 925 searches of outer waters on ions that had several, 1 ended over 25 kJ/mol above their middle one, or the lower of two. Such a stray is left out, but wouldn't be noticed in a complex with a ligand, which nearly always has only one. In 189 reactions with no outer waters, ωB97M-V/def2-QZVPPD was 2.9 kJ/mol from the main method on average (4.2% of their free energies' mean size). In 189 reactions with no outer waters, ωB97M-V by Psi4 was 0.9 kJ/mol from the main method on average (1.3% of their free energies' mean size).", "runs": "The runs below include those on rival forms, whose warnings needn't apply to the forms that are used."}, "results": [{"model": "with 12 outer waters", "equation": "[Mo(H₂O)₆]³⁺ + NH₂OH ⇌ [Mo(NH₂OH)(H₂O)₅]³⁺ + H₂O", "known_error": "Against 553 binding constants that were measured, or follow from measured constants, ωB97M-V's values with 12 outer waters were 2.5 powers of ten off on average (50% of their mean size), with a mean error of +1.8. The other methods' average misses were: PBE0-D3(BJ) 3.3, r²SCAN-D4 2.9, CCSD(T) 2.5 (on 131). Between like-charged cases that differ only in the ion or the ligand, the 2741 changes were off by 67% of their measured mean size, and 92% of the 1754 of a power of ten or more had the right sign. Within one oxidation state, the 2708 changes were off by 67% of their measured mean size, and 92% of the 1736 of a power of ten or more had the right sign. The check of ωB97M-V, whose marks were 2 powers of ten, 50% and 85%, was missed. For the 270 with a ligand that we class, like this one, as binding by one donor, the mean error was +0.3, with a standard deviation of 1.9. Too few have this case's charges or this ion or this ligand to give an error for those.", "scatter": "Independent searches of one solute's outer waters scatter by about 6 kJ/mol, which here is a standard deviation of about 1.3 in the value.", "log₁₀ K of binding": {"ωB97M-V": 4.5, "PBE0-D3(BJ)": 5.2, "r²SCAN-D4": 4.9}, "agreement": "The 3 methods agree in sign, and span 0.7, or 16% of ωB97M-V's value. They share the structures and the model of the water, whose errors aren't in that spread."}, {"model": "with no outer waters", "equation": "[Mo(H₂O)₆]³⁺ + NH₂OH ⇌ [Mo(NH₂OH)(H₂O)₅]³⁺ + H₂O", "known_error": "Against 553 binding constants that were measured, or follow from measured constants, ωB97M-V's values with no outer waters were 9.3 powers of ten off on average (185% of their mean size), with a mean error of +9.3. The other methods' average misses were: PBE0-D3(BJ) 10.0, r²SCAN-D4 10.1, LC-ωPBE-D3(BJ) 10.4, CCSD(T) 9.1 (on 188). Between like-charged cases that differ only in the ion or the ligand, the 2741 changes were off by 121% of their measured mean size, and 93% of the 1754 of a power of ten or more had the right sign. Within one oxidation state, the 2708 changes were off by 120% of their measured mean size, and 93% of the 1736 of a power of ten or more had the right sign. The check of ωB97M-V, whose marks were 2 powers of ten, 50% and 85%, was missed. For the 270 with a ligand that we class, like this one, as binding by one donor, the mean error was +6.9, with a standard deviation of 5.1. Too few have this case's charges or this ion or this ligand to give an error for those.", "log₁₀ K of binding": {"ωB97M-V": 6.1, "PBE0-D3(BJ)": 7.4, "r²SCAN-D4": 7.7, "LC-ωPBE-D3(BJ)": 6.8}, "agreement": "The 4 methods agree in sign, and span 1.6, or 26% of ωB97M-V's value. They share the structures and the model of the water, whose errors aren't in that spread.", "in_another_continuum": {"ωB97M-V in C-PCM": 8.3}}], "free_energy's_parts_kJ_per_mol": {"ωB97M-V energy in a vacuum": -118.5, "ωB97M-V SMD solvation": 70.9, "B3LYP-D4 nuclear motion, with spin and symmetry": 12.7, "total with no outer waters": -34.9, "ωB97M-V change to the model with outer waters": 9.3, "total with 12 outer waters": -25.6}, "species": [{"species": "[Mo(H₂O)₆]³⁺", "spin": "quartet", "spins_tried": ["quartet"], "ωB97M-V_⟨S²⟩": 3.757, "coordination_number": 6, "shape": "octahedral", "bonds_to_the_centre": [{"donor": "H₂O", "B3LYP-D4_lengths_Å": [2.133, 2.134, 2.134, 2.136, 2.136, 2.136], "ωB97M-V_bond_orders": [0.38, 0.38, 0.38, 0.38, 0.38, 0.38]}], "ωB97M-V_charges_e": {"Mo": 1.62, "H₂O, on average": 0.23}, "ωB97M-V_spin_on_the_centre": 2.89, "most_positive_proton": {"on": "O", "ωB97M-V_charge_e": 0.454, "B3LYP-D4_bond_length_Å": 0.974}, "ωB97M-V_levels_eV": {"highest filled": -9.803, "lowest empty": 0.199}, "ωB97M-V_dipole_D": 5.13, "ωB97M-V_SMD_solvation_energy_kJ_per_mol": -1944.8, "B3LYP-D4_zero_point_energy_kJ_per_mol": 392.1, "symmetry_number": 24, "searched": {"relaxations by the learned potential": 264, "constitutions ranked by DFT": 4, "forms that DFT began to relax": 4}, "its_clusters_with_outer_waters": [{"hydrogen_bonds_given_to_the_outer_waters": 12, "hydrogen_bonds_taken_from_them": 3, "ωB97M-V_charge_on_them_e": 0.94, "B3LYP-D4_bonds_to_the_centre_Å": {"H₂O": [2.128, 2.128, 2.134, 2.15, 2.156, 2.162]}, "ωB97M-V_chemical_potential_less_that_with_no_outer_waters_kJ_per_mol": -83.3}, {"hydrogen_bonds_given_to_the_outer_waters": 12, "hydrogen_bonds_taken_from_them": 3, "ωB97M-V_charge_on_them_e": 0.89, "B3LYP-D4_bonds_to_the_centre_Å": {"H₂O": [2.122, 2.141, 2.144, 2.147, 2.154, 2.155]}, "ωB97M-V_chemical_potential_less_that_with_no_outer_waters_kJ_per_mol": -73.2}, {"hydrogen_bonds_given_to_the_outer_waters": 12, "hydrogen_bonds_taken_from_them": 3, "ωB97M-V_charge_on_them_e": 0.94, "B3LYP-D4_bonds_to_the_centre_Å": {"H₂O": [2.114, 2.132, 2.141, 2.143, 2.169, 2.171]}, "ωB97M-V_chemical_potential_less_that_with_no_outer_waters_kJ_per_mol": -76.7}]}, {"species": "NH₂OH", "spin": "singlet", "the_ligands'_movable_protons_are_on": {"O on N": 1}, "most_positive_proton": {"on": "O", "ωB97M-V_charge_e": 0.421, "B3LYP-D4_bond_length_Å": 0.969}, "ωB97M-V_most_negative_donor's_charge_e": -0.55, "ωB97M-V_levels_eV": {"highest filled": -10.035, "lowest empty": 1.509}, "ωB97M-V_dipole_D": 0.78, "ωB97M-V_SMD_solvation_energy_kJ_per_mol": -21.9, "B3LYP-D4_zero_point_energy_kJ_per_mol": 104.1, "symmetry_number": 1, "searched": {"relaxations by the learned potential": 132, "constitutions ranked by DFT": 2, "forms that DFT began to relax": 3}, "its_clusters_with_outer_waters": [{"hydrogen_bonds_given_to_the_outer_waters": 2, "hydrogen_bonds_taken_from_them": 2, "ωB97M-V_charge_on_them_e": -0.06, "ωB97M-V_chemical_potential_less_that_with_no_outer_waters_kJ_per_mol": 6.5}, {"hydrogen_bonds_given_to_the_outer_waters": 2, "hydrogen_bonds_taken_from_them": 2, "ωB97M-V_charge_on_them_e": -0.05, "ωB97M-V_chemical_potential_less_that_with_no_outer_waters_kJ_per_mol": 9.8}, {"hydrogen_bonds_given_to_the_outer_waters": 1, "hydrogen_bonds_taken_from_them": 2, "ωB97M-V_charge_on_them_e": -0.06, "ωB97M-V_chemical_potential_less_that_with_no_outer_waters_kJ_per_mol": 15.2}]}, {"species": "[Mo(NH₂OH)(H₂O)₅]³⁺", "spin": "quartet", "spins_tried": ["quartet"], "ωB97M-V_⟨S²⟩": 3.758, "coordination_number": 6, "shape": "octahedral", "opposite_each_other": ["H₂O and H₂O", "H₂O and H₂O", "H₂O and O on N of NH₂OH"], "bonds_to_the_centre": [{"donor": "O on N of NH₂OH", "B3LYP-D4_lengths_Å": [2.045], "ωB97M-V_bond_orders": [0.57]}, {"donor": "H₂O", "B3LYP-D4_lengths_Å": [2.145, 2.146, 2.146, 2.148, 2.176], "ωB97M-V_bond_orders": [0.36, 0.36, 0.36, 0.36, 0.32]}], "ωB97M-V_charges_e": {"Mo": 1.56, "NH₂OH": 0.35, "H₂O, on average": 0.22}, "ωB97M-V_spin_on_the_centre": 2.86, "the_ligands'_movable_protons_are_on": {"amine N": 1}, "most_positive_proton": {"on": "O", "ωB97M-V_charge_e": 0.453, "B3LYP-D4_bond_length_Å": 0.974}, "ωB97M-V_levels_eV": {"highest filled": -9.138, "lowest empty": 0.237}, "ωB97M-V_dipole_D": 6.99, "ωB97M-V_SMD_solvation_energy_kJ_per_mol": -1865.0, "B3LYP-D4_zero_point_energy_kJ_per_mol": 440.9, "symmetry_number": 4, "searched": {"relaxations by the learned potential": 176, "constitutions ranked by DFT": 11, "forms that DFT began to relax": 9}, "B3LYP-D4_harmonic_wavenumbers_cm⁻¹": "46i 21i 65 73 87 104 108 116 120 123 128 139 149 155 167 185 270 369 375 392 401 405 413 426 440 446 454 472 636 659 671 677 690 1042 1182 1201 1530 1568 1578 1580 1581 1582 1583 1585 3343 3420 3450 3709 3711 3712 3715 3720 3783 3784 3785 3786 3793", "B3LYP-D4_atoms_Å": "Mo 0.000 0.000 0.000; N -2.746 1.166 -0.212; O -2.045 -0.016 -0.006; H -2.542 1.865 0.523; H -2.521 1.589 -1.129; O -0.027 1.744 1.251; O 2.171 -0.146 0.034; O -0.010 1.318 -1.696; O -0.002 -1.674 -1.342; O -0.043 -1.293 1.711; H -3.757 0.964 -0.191; H -0.016 1.610 2.216; H 0.606 2.459 1.060; H 2.659 0.073 -0.778; H 2.646 0.284 0.766; H 0.187 0.937 -2.571; H 0.491 2.150 -1.634; H -0.850 -2.119 -1.515; H 0.659 -2.375 -1.203; H 0.746 -1.344 2.279; H -0.814 -1.238 2.304", "its_clusters_with_outer_waters": [{"hydrogen_bonds_given_to_the_outer_waters": 11, "hydrogen_bonds_taken_from_them": 1, "ωB97M-V_charge_on_them_e": 0.87, "B3LYP-D4_bonds_to_the_centre_Å": {"O on N of NH₂OH": [2.065], "H₂O": [2.134, 2.149, 2.149, 2.156, 2.161]}, "ωB97M-V_chemical_potential_less_that_with_no_outer_waters_kJ_per_mol": -67.0}], "the_first_cluster's_B3LYP-D4_atoms_Å": "Mo 0.000 0.000 0.000; N -2.736 1.113 -0.697; O -2.002 -0.059 -0.504; H -3.008 1.506 0.227; H -2.191 1.819 -1.215; O -0.183 1.602 1.439; O 2.108 0.022 0.454; O 0.385 1.472 -1.517; O 0.267 -1.559 -1.455; O -0.459 -1.496 1.451; H -3.601 0.881 -1.255; H 0.204 1.405 2.341; H 0.208 2.451 1.103; H 2.733 -0.383 -0.205; H 2.401 -0.252 1.363; H 1.126 1.210 -2.147; H 0.615 2.354 -1.139; H -0.551 -1.991 -1.751; H 0.911 -2.288 -1.203; H 0.274 -2.109 1.727; H -0.954 -1.202 2.269; O 0.824 3.681 0.055; H 1.735 3.973 0.223; H 0.305 4.495 -0.047; O -1.758 -0.531 3.554; H -2.299 -1.089 4.165; H -2.347 0.163 3.186; O 2.084 -3.297 -0.668; H 2.002 -3.312 0.319; H 2.072 -4.219 -0.965; O 0.587 0.771 3.840; H 0.637 1.387 4.586; H -0.259 0.264 3.948; O -4.927 0.355 -2.208; H -5.104 0.992 -2.943; H -5.758 0.297 -1.713; O 2.360 0.699 -3.078; H 2.049 0.289 -3.900; H 2.822 -0.019 -2.586; O 1.669 -3.029 2.016; H 1.612 -3.772 2.635; H 2.175 -2.315 2.475; O 2.688 -0.713 2.968; H 1.991 -0.185 3.431; H 3.533 -0.497 3.392; O 3.591 -1.159 -1.437; H 3.223 -2.057 -1.261; H 4.554 -1.231 -1.359; O -3.241 -2.069 5.265; H -2.806 -2.213 6.120; H -3.416 -2.962 4.928; O -5.353 2.104 -4.297; H -4.676 2.002 -4.985; H -5.300 3.038 -4.041; O -2.872 1.616 2.127; H -3.254 2.388 2.570; H -1.924 1.832 1.982"}], "run_times": ["a search by a learned potential (OrbMol-v2, with a cheap continuum), with single points by B3LYP-D4 in C-PCM water in PySCF, 3 runs (3 to 19 atoms): 18 to 160 s each on 8 vCPUs (AMD EPYC).", "relaxation of the likeliest forms by B3LYP-D4 in C-PCM water, in PySCF, 2 runs (19 to 24 atoms): 290 to 672 s each on 8 vCPUs (AMD EPYC, Intel Xeon).", "a search by a learned potential (OrbMol-v2, with a cheap continuum), with single points and forces by B3LYP-D4 in C-PCM water in PySCF, 2 runs (19 to 24 atoms): 157 to 435 s each on 8 vCPUs (AMD EPYC).", "relaxation of the likeliest forms by B3LYP-D4 in C-PCM water, in PySCF, 2 runs (3 to 5 atoms): 17 to 33 s each on 4 vCPUs (AMD EPYC).", "vibrations by B3LYP-D4 in C-PCM water, in PySCF, 2 runs (3 to 5 atoms): 5 to 11 s each on 4 vCPUs (AMD EPYC).", "def2-TZVPD single points in PySCF, in four functionals in SMD water, and in ωB97M-V also in C-PCM and a vacuum, 11 runs (3 to 21 atoms): 11 to 1,146 s each on 4 vCPUs (AMD EPYC, Intel Xeon).", "vibrations by B3LYP-D4 in C-PCM water, in PySCF, 2 runs (19 to 21 atoms): 240 to 549 s each on 16 vCPUs (AMD EPYC, Intel Xeon).", "a search of outer waters by a learned potential (OrbMol-v2, with a cheap continuum), 7 runs (41 to 57 atoms): 555 to 1,243 s each on 32 vCPUs (AMD EPYC, Intel Xeon).", "relaxation with outer waters by B3LYP-D4 in C-PCM water, in PySCF, 11 runs (41 to 57 atoms): 406 to 1,459 s each on 16 vCPUs (AMD EPYC, Intel Xeon).", "a search of outer waters by a learned potential (OrbMol-v2, with a cheap continuum), with a closed-shell stand-in for the centre, 4 runs (55 to 57 atoms): 1,149 to 1,913 s each on 32 vCPUs (AMD EPYC, Intel Xeon).", "vibrations with outer waters by B3LYP-D4 in C-PCM water, in PySCF, 16 runs (41 to 57 atoms): 809 to 4,613 s each on 32 vCPUs (AMD EPYC, Intel Xeon).", "def2-TZVPD single points in PySCF, in three functionals in SMD water, 4 runs (55 to 57 atoms): 1,225 to 1,575 s each on 16 vCPUs (AMD EPYC).", "def2-TZVPD single points in PySCF, in three functionals in SMD water, 3 runs (41 atoms): 702 to 901 s each on 8 vCPUs (AMD EPYC, Intel Xeon)."]}